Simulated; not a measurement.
{"formula": "WO3", "space_group": "P2_1/c", "property": "the gap in a hybrid whose exact exchange follows the crystal's screening at every distance", "method": {"name": "a range-separated dielectric-dependent hybrid, starting from the crystal as relaxed in r²SCAN", "program": "dft", "run_in": "DD-RSH-CAM with spin–orbit coupling", "in_general": "DD-RSH-CAM (Chen et al., 2018, Phys. Rev. Materials 2, 073803) has full exact exchange at short range, and at long range a share 1/ε∞, by r²SCAN. Elements beyond Ni bring spin–orbit coupling, except beside some lanthanides. Zero-point motion is omitted. On 37 semiconductors without O or Cu, at measured cells, its mean error was 0.16 eV, and plain HSE06's 0.22. Many oxides' gaps are 0.5 to 1 eV too wide. The DFT code gives the permittivity, the screening and the levels. Our own scripts fit the range, and find the band edges, taking levels between the k-mesh's points from a like hybrid of shorter range.", "caveats": ["Where a band edge is made of d levels whose shell isn't full, DD-RSH-CAM's gap can be far too wide: by 1 to 3 eV in the monoxides from MnO to NiO (Liu et al., 2020, J. Phys.: Condens. Matter 32, 015502). In our tests it is 0.7 eV too wide in TiO₂, whose shell is empty, and in LiCoO₂, whose cobalt has no moment, it is 6.5 eV where HSE06 gives 4.2."]}, "notes": ["The DFT code calculated the crystal as relaxed in r²SCAN, with no atom moved, and made its orbitals self-consistent in the dielectric-dependent hybrid DD-RSH-CAM. Here its share of exact exchange falls from 100% at short range to 18.8% at long range, and the rest is PBE's. The share is half way down when two electrons are 0.37 Å apart.", "Where a band edge is made of d levels whose shell isn't full, DD-RSH-CAM's gap can be far too wide: by 1 to 3 eV in the monoxides from MnO to NiO (Liu et al., 2020, J. Phys.: Condens. Matter 32, 015502). In our tests it is 0.7 eV too wide in TiO₂, whose shell is empty, and in LiCoO₂, whose cobalt has no moment, it is 6.5 eV where HSE06 gives 4.2."], "values": {"band_gap_by_DD-RSH-CAM_in_eV": 3.69, "excess_of_the_least_direct_gap_over_the_band_gap_by_DD-RSH-CAM_in_eV": 0, "electronic_permittivity_by_r²SCAN": 5.32, "inverse_range_of_the_screening_in_Å⁻¹": 1.3}, "structure": {"cell": {"a": 7.341, "b": 7.554, "c": 10.603, "beta": 133.12}, "sites": [["W", "4e", 0.0331, 0.0301, 0.2807], ["W", "4e", 0.4688, 0.5255, 0.7168], ["O", "4e", 0.0229, 0.2406, 0.7353], ["O", "4e", 0.2134, 0.0106, 0.9951], ["O", "4e", 0.2238, 0.0355, 0.5055], ["O", "4e", 0.2787, 0.5339, 0.2787], ["O", "4e", 0.2801, 0.5336, 0.7807], ["O", "4e", 0.5026, 0.7405, 0.2206]], "relaxed_in": "r²SCAN", "starting_structure": "a measured one from the Crystallography Open Database"}, "notes_on_the_results": {"notes": ["The share at long range is the inverse of the electronic permittivity, which by perturbation theory in r²SCAN is 5.32, the mean of the principal values 4.67, 5.16 and 6.14.", "The inverse range, μ = 1.30 Å⁻¹, is fitted to the screening, as calculated at 1798 wavevectors in the random-phase approximation on r²SCAN's bands.", "Band gap in DD-RSH-CAM, with spin–orbit coupling: 3.69 eV, direct, at Γ. Without the coupling the band gap is 3.76 eV. The change that the coupling makes was found on a coarser k-mesh."]}, "run_times": {"this_calculation": ["r²SCAN DFPT permittivity and Born charges with their ground state (32 atoms, 36 k-points, further k-points of its own for the field's response): 2.5 min on 16 vCPUs (AMD EPYC).", "RPA@r²SCAN dielectric matrix at one q-point with its ground state (32 atoms, 2 k-points, 1,790 empty bands, 150 eV screening cutoff): 66 s on 16 vCPUs (AMD EPYC).", "DD-RSH-CAM single point, 2 runs (32 atoms): 92 s (12 k-points) and 2.5 min (3×3×3 k-mesh) on 16 vCPUs.", "DD-RSH-CAM's screened stand-in single point with band energies, 2 runs (32 atoms): 3.6 min (12 k-points, bands at 5 k-points) and 5.2 min (3×3×3 k-mesh, bands at 6 k-points) on 16 vCPUs (AMD EPYC).", "r²SCAN+SOC single point with band energies (32 atoms, 3×3×3 k-mesh, with a search for the band edges over many further k-points): 23 s on 16 vCPUs (AMD EPYC).", "DD-RSH-CAM+SOC single point (32 atoms, 12 k-points): 5.1 min on 32 vCPUs (AMD EPYC).", "Together these used 7.2 vCPU-hours."]}}